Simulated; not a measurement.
{"property": "capture of carriers at a defect's level", "host": "silicon", "formula": "Si", "space_group": "Fd-3m", "defect": "Zn on a site of Si next to an interstitial C", "symbol": "Zn_Si–C_i", "level": "(0/-1)", "method": "Every value is calculated by DFT, and not measured, in our plane-wave PAW DFT code. Each is under its method's name: the screened hybrid HSE06; DD-r²SCAN, which is r²SCAN with a share of 1/ε∞ = 0.089 of unscreened exact exchange; the middle-range hybrid HISS; or plain r²SCAN, whose gap is too narrow. The cell has 216 sites, on r²SCAN's lattice, with a shifted 2×2×2 k-mesh and smooth cutoffs centred on 390 eV (HSE06, DD-r²SCAN, HISS and r²SCAN). Each charge's start came from a search of many sites, shapes and spins in r²SCAN and HSE06, on an earlier build. HSE06 relaxed those starts. To find two states that a downhill path joins, one charge's structure is then given the other charge and relaxed. Each method relaxed both states at those spins, and followed each along the line through the minima, with closed shells kept unpolarised. Lower electronic states were searched for at both minima's structures, and not at the other points. The points take a looser SCF tolerance than the default, which moved a test's energy by under 0.2 meV. Where the carrier leaves its orbital on the defect, the difference of the two curves is extended as a straight line. Levels have Kumagai and Oba's correction (Phys. Rev. B 89, 195205), and count from that method's own band edges. Cross-sections follow Alkauskas, Yan and Van de Walle (Phys. Rev. B 90, 075202), on each method's anharmonic curves. All take HSE06's electron–phonon coupling with the bands within 26 meV of the edge, uncorrected for the cell's charge, and a point charge's Sommerfeld factor at HSE06's harmonic mean mass. That analysis is by our own code. There is no spin–orbit coupling, dispersion term, vibrational entropy or narrowing of the gap by vibrations.", "lab_check": {"result": "This kind missed most of the marks that were set before it was compared with measurements. Only its levels passed. The figures are HSE06's, mostly for Si, Ge and GaN, and no gate oxide or silicon nitride was checked.", "levels": "Passed in HSE06 and DD-r²SCAN, and missed in the other two. 55 of 57 were found, and missed by 0.13 eV on average (10% of the gap), and by up to 0.67. DD-r²SCAN's missed by 0.13, HISS's by 0.18 and r²SCAN's by 0.28. Differences within a host missed by 0.14 eV, which is 90% of their mean size, though those over 0.2 eV had the right sign in 93% of pairs. The only three in oxides (Ga₂O₃ and ZnO) were all about 0.4 eV too shallow (34 to 71% of their depth). HSE06's gaps of GaN and AlN are 8% too narrow, and the other hybrids' 5 to 16% too wide. Oxides' gaps may be further off.", "relaxation_energies": "Missed. 20 were too large by 0.17 eV on average (53% of the measured mean), as an offset and not a factor, and the other hybrids' were larger still. In GaN about 0.07 eV of that comes from how the measured ones are defined. Changes within a host were good to 28%, and those over 0.1 eV had the right sign in 96% of pairs. Ten phonon energies were 37% too low, largely as they leave out the ions beyond the cell.", "light": "Missed. All 16 energies were too low, by 0.45 eV on average (17%; DD-r²SCAN's missed by 12% and HISS's by 11%) and by up to 1.3 in ZnO, though changes over 0.2 eV within a host all had the right sign. Ten widths in GaN were within 11% on average, but their order was unreliable.", "cross_sections": "Missed badly. 30 of 44 got a value. The 16 that release under three times their relaxation energy were off by a median factor of 10, and by up to 10⁵. The other 14 were off by a median factor of about 6,000, and by up to 10¹⁰ or more, nearly all too low, as were all 7 at attractive centres.", "barriers": "Missed. The cross-sections' own had a value for only 11, which missed by 0.02 eV on average, or as much as their size. Of the 16 classical barriers on the curves, 8 were under 0.1 eV, and the rest were 0.12 to 2.3 eV. So a high barrier or a small cross-section here doesn't show that the real capture is slow."}, "known_error": "A random sample, of 69 levels of 25 defects, was repeated in HSE06 in a cell about twice as large, at one k-point. In gaps over 2 eV the levels moved by 0.3% of the gap on average, the relaxation energies by 1.5% of their mean and the barriers by 5% of theirs. In narrower gaps those were 1.3%, 7% and 27%, the last mostly in a few cases. Cross-sections typically moved under twofold, but at worst by over 10⁵ (in Ge). By the later, fuller set of those repeats, about one in nine distances between the minima, and one in seven Huang–Rhys factors, moved by 10% or more. Searching 26 crossings in all coordinates changed their barriers by about 20% of their mean, and lowered 5 by over 0.1 eV. In a small cell, VASP's HSE06 repeated 172 sums of the two relaxation energies to 0.3% of their mean in the wider gaps, and to 0.5% in the narrower. In one more it ended in another electronic state, and was 55% higher. A barrier that rests on an extended curve is rough. Searching 61 defects again, with three times the random moves, found a lower state at 7 of their 183 stable charges (4%).", "definitions": "Q is the mass-weighted distance along the straight line from the higher charge's minimum (x = 0) to the lower's (x = 1). A charge's relaxation energy is its energy at the other's structure above its own minimum. Its phonon energy is from the cell's curvature along Q about that minimum, and its Huang–Rhys factor counts the phonons in its relaxation. A barrier on the curves is the least classical energy at which the two states meet, with the carrier at its band's edge. Tunnelling or a crossing off the line can make a real activation energy far lower, and a repulsive centre's field adds to it. Marcus's is (released − λ)²/4λ, for the mean relaxation energy λ, where the two are within twofold. A capture is inverted if it releases more than the final charge's relaxation energy. Light's energies are vertical ones, between the level and that band's edge. They're given where they lie in the gap and both charges keep the carrier on the defect, and don't show that it glows. A width is at half height, for a Gaussian. It takes one vibration along the line for all those in the cell, and so is narrower than they would give wherever soft and stiff ones both take part. A cross-section is for direct capture by many phonons alone, into one final structure, and is the coefficient over √(3kT/m), with the density-of-states mass. It leaves out capture through excited or hydrogen-like states, other vibrations, Auger capture and light, so a real one can be far larger. The carrier is taken to be in its band, though many oxides trap holes by themselves. A host's atom between the sites, with an empty site beside it, has sometimes just swung aside by about 1 Å, with its bonds whole. A small v is a vacancy.", "notes_with_values_in_HSE06_unless_they_name_another_method": ["Some of these results are doubtful; see the notes after them."], "band_gap_eV": {"HSE06": 1.14, "DD-r²SCAN": 1.15, "HISS": 1.42, "r²SCAN": 0.77}, "level_above_valence_band_eV": {"HSE06": 1.2, "DD-r²SCAN": 1.13, "HISS": 1.46, "r²SCAN": 0.86}, "distance_between_the_minima_u½Å": {"HSE06": 2.81, "DD-r²SCAN": 2.76, "HISS": 2.65, "r²SCAN": 2.63}, "longest_move_of_an_atom_Å": {"HSE06": 0.29, "DD-r²SCAN": 0.28, "HISS": 0.27, "r²SCAN": 0.27}, "states": [{"charge": 0, "net_spin_μB": 0, "structure_in_HSE06": "One Si lies between the sites, with 1 C at 1.97 Å, 1 Zn at 2.40 Å and 5 Si at 2.49 to 3.10 Å. One C lies on a 4-fold site of Si, with 4 Si at 1.97 to 2.04 Å. One Zn lies between the sites, with 4 Si at 2.27 to 2.50 Å. A 4-fold site of Si is empty, 1.42 Å from the Si, 2.55 Å from the C and 1.08 Å from the Zn.", "relaxation_energy_eV": {"HSE06": 0.09, "DD-r²SCAN": 0.1, "HISS": 0.11, "r²SCAN": 0.08}, "phonon_energy_meV": {"HSE06": 10, "DD-r²SCAN": 11, "HISS": 11, "r²SCAN": 10}, "Huang_Rhys_factor": {"HSE06": 9.0, "DD-r²SCAN": 9.1, "HISS": 9.2, "r²SCAN": 7.9}}, {"charge": -1, "net_spin_μB": 1, "structure_in_HSE06": "One Si lies between the sites, with 1 C at 1.96 Å, 1 Zn at 2.44 Å and 3 Si at 2.50 Å. One C lies on a 4-fold site of Si, with 4 Si at 1.96 to 2.04 Å. One Zn lies between the sites, with 7 Si at 2.30 to 2.91 Å. A 4-fold site of Si is empty, 1.26 Å from the Si, 2.58 Å from the C and 1.33 Å from the Zn.", "relaxation_is_a_rough_one_from_an_extended_curve_in": "HSE06 and HISS", "relaxation_energy_eV": {"HSE06": 0.09, "DD-r²SCAN": 0.1, "HISS": 0.11, "r²SCAN": 0.07}, "phonon_energy_meV": {"HSE06": 11, "DD-r²SCAN": 12, "HISS": 12, "r²SCAN": 11}, "Huang_Rhys_factor": {"HSE06": 8.5, "DD-r²SCAN": 8.9, "HISS": 8.8, "r²SCAN": 6.9}}], "electron_capture": {"reaction": "Zn_Si–C_i(0) + e⁻ → Zn_Si–C_i(-1)", "centre": "neutral", "energy_released_eV": {"HSE06": -0.06, "DD-r²SCAN": 0.02, "HISS": -0.04, "r²SCAN": -0.09}, "barrier_rests_on_an_extended_curve_in": "r²SCAN", "barrier_on_the_curves_eV": {"HSE06": 0.06, "DD-r²SCAN": 0.02, "HISS": 0.05, "r²SCAN": 0.09}, "Marcus's_barrier_eV": {"HSE06": 0.06, "DD-r²SCAN": 0.02, "HISS": 0.05, "r²SCAN": 0.09}, "absorbed_light_that_frees_the_carrier_eV": {"DD-r²SCAN": 0.11, "HISS": 0.06}, "no_cross_section": "No usable electron–phonon coupling was obtained."}, "hole_capture": {"reaction": "Zn_Si–C_i(-1) + h⁺ → Zn_Si–C_i(0)", "centre": "attractive", "energy_released_eV": {"HSE06": 1.2, "DD-r²SCAN": 1.13, "HISS": 1.46, "r²SCAN": 0.86}, "barrier_on_the_curves_eV": {"HSE06": "not found, as the level stops moving", "DD-r²SCAN": "not found, as the level stops moving", "HISS": "not found, as the level stops moving", "r²SCAN": "not found, as the level stops moving"}, "Marcus's_barrier_eV": {"HSE06": "over 2.5", "DD-r²SCAN": "over 2.5", "HISS": "over 2.5", "r²SCAN": 2.02}, "emitted_light_eV": {"HSE06": 1.11, "DD-r²SCAN": 1.03, "HISS": 1.36}, "its_width_at_0_K_eV": {"HSE06": 0.07, "DD-r²SCAN": 0.07, "HISS": 0.08}, "no_cross_section": "The curves give none."}, "agreement_between_methods": {"the_level_lies": {"outside the gap": "HSE06, HISS and r²SCAN", "in the gap's upper half": "DD-r²SCAN"}, "the_electron's_capture_is": {"not inverted": "HSE06, DD-r²SCAN, HISS and r²SCAN"}, "the_hole's_capture_is": {"inverted": "HSE06, DD-r²SCAN, HISS and r²SCAN"}, "range_of_λ_among_the_hybrids_as_percent_of_its_mean": 17}, "atoms_in_HSE06": {"orbital_that_takes_the_carrier": "By Löwdin's projections at x = 0.5 and one k-point, which can make like atoms differ, it has 12% on Zn1 (mostly p) and 12% on Si1 (mostly p), and 19% on the half of the atoms that is furthest from the defect.", "bonds_and_near_distances_that_change_most_Å_from_0_to_-1": ["Si1–Zn1 2.395 → 2.443", "Si5–Zn1 2.268 → 2.304", "Si4–Si9 2.364 → 2.389", "Si7–Si1 2.527 → 2.502", "Si1–Si6 2.527 → 2.502", "Si3–C1 1.976 → 1.961"], "columns": "atom | place at x = 0, in Å from the defect's middle | move to x = 1, in Å | moments at x = 0 and 1, in μB", "nearest_atoms": ["Zn1 | 1.16 -1.17 -0.49 | 0.12 -0.12 -0.24 | 0.00 0.14", "Si1 | -0.53 0.53 -0.57 | 0.09 -0.09 0.13 | 0.00 0.06", "C1 | -1.07 1.07 1.23 | 0.01 -0.01 0.07 | 0.00 0.02", "Si2 | -2.11 -0.19 2.35 | 0.00 0.00 0.04 | 0.00 0.01", "Si3 | 0.19 2.11 2.35 | 0.00 0.00 0.04 | 0.00 0.01", "Si4 | -2.23 2.23 0.02 | 0.06 -0.06 -0.01 | 0.00 0.01", "Si5 | 2.06 -2.06 1.39 | -0.08 0.08 -0.05 | 0.00 0.02", "Si6 | 1.75 1.03 -1.53 | -0.02 0.00 0.00 | 0.00 0.03", "Si7 | -1.03 -1.75 -1.53 | 0.00 0.02 0.00 | 0.00 0.03", "Si8 | 3.31 -3.31 -0.12 | -0.03 0.03 0.02 | 0.00 0.02", "Si9 | -3.66 3.66 1.25 | 0.04 -0.04 -0.03 | 0.00 0.01", "Si10 | -0.92 -4.50 -4.23 | 0.01 -0.01 0.00 | 0.00 0.04", "Si11 | 4.50 0.92 -4.23 | 0.01 -0.01 0.00 | 0.00 0.04"]}, "curves_in_HSE06": {"columns": "x | Q in u½Å | the cell's energy in eV above its own minimum, of Zn_Si–C_i(0) | of Zn_Si–C_i(-1). Brackets mark a point that the curve leaves out, as one charge's electrons are changing their state there or before it, and a dash one that wasn't obtained.", "points": ["-3.88 | -10.92 | 2.585 | –", "-3.01 | -8.47 | 1.435 | –", "-2.04 | -5.75 | 0.572 | –", "-1.02 | -2.88 | 0.117 | (0.281)", "0.00 | 0.00 | 0.000 | (0.091)", "0.25 | 0.70 | 0.006 | 0.054", "0.50 | 1.41 | 0.022 | 0.026", "0.75 | 2.11 | 0.050 | 0.007", "1.00 | 2.81 | 0.089 | 0.000", "2.02 | 5.69 | (0.379) | 0.134", "3.04 | 8.57 | (0.827) | 0.515", "4.07 | 11.45 | – | 1.035", "5.09 | 14.32 | – | 1.992"]}, "host_crystal": {"primitive_cell_Å": ["0.0000 2.7221 -2.7221", "-2.7221 -2.7221 0.0000", "0.0000 2.7221 2.7221"], "supercell_matrix": [[-3, -6, -3], [-3, 0, 3], [-3, 0, -3]], "nearest_image_Å": 16.3, "means_over_directions_in_HSE06": {"optical_permittivity": 11.22, "static_permittivity": 11.2}, "masses_of_one_band_and_valley_in_HSE06": {"electron": {"density_of_states": 0.32, "harmonic_mean": 0.26}, "hole": {"density_of_states": 0.57, "harmonic_mean": 0.22}}}, "notes_on_the_results": {"notes_with_values_in_HSE06_unless_they_name_another_method": ["In Zn_Si–C_i(0), Zn has left its site.", "The search for starts, in HSE06 or r²SCAN, met a state well under its own lowest Zn_Si–C_i(0), at this charge or another, in which the host had rearranged further or another defect had formed. That state wasn't taken as a start.", "This Zn_Si–C_i(-1) lies 0.53 eV above the lowest that was found at that charge, and so is metastable. The level between the two charges' lowest states is at 0.67 eV from the valence band's edge.", "In Zn_Si–C_i(-1), Zn has left its site.", "The search for starts, in HSE06 or r²SCAN, met a state well under its own lowest Zn_Si–C_i(-1), at this charge or another, in which the host had rearranged further or another defect had formed. That state wasn't taken as a start.", "In HSE06, HISS and r²SCAN the level lies outside the gap, so one of the two charges would give up its carrier to a band.", "In HSE06, DD-r²SCAN, HISS and r²SCAN the level stops moving along the line before it reaches the valence band. An excited state, which an extended curve may follow, or other motions could still take it there, so this doesn't show that holes are captured slowly.", "At both charges the added C has taken a site of Si, and the lattice nearby has made room for the Si that it ousted."]}, "run_times": ["HSE06 relaxation and search for lower electronic states in our DFT code, 4 runs (217 atoms): 34 to 59 s each on one H100.", "HSE06 in our DFT code: both charges' relaxations, the points of both curves, and the searches for lower electronic states (217 atoms): 358 s on one H100.", "HSE06 relaxation of the perfect supercell, and band edges in the primitive cell, in our DFT code (216 atoms): 16 s on one H200.", "HSE06 electron–phonon couplings with the band edges in our DFT code (217 atoms): 323 s on one H100.", "DD-r²SCAN in our DFT code: both charges' relaxations, the points of both curves, and the searches for lower electronic states (217 atoms): 499 s on one H100.", "DD-r²SCAN relaxation of the perfect supercell, and band edges in the primitive cell, in our DFT code (216 atoms): 20 s on one H200.", "HISS in our DFT code: both charges' relaxations, the points of both curves, and the searches for lower electronic states (217 atoms): 396 s on one H100.", "HISS relaxation of the perfect supercell, and band edges in the primitive cell, in our DFT code (216 atoms): 29 s on one H200.", "r²SCAN in our DFT code: both charges' relaxations, the points of both curves, and the searches for lower electronic states (217 atoms): 2,864 s on 32 vCPUs (AMD EPYC 9755).", "r²SCAN relaxation of the perfect supercell, and band edges in the primitive cell, in our DFT code (216 atoms): 44 s on 32 vCPUs (AMD EPYC)."]}